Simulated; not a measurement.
{"formula": "Hf3Ru3GeSi2", "space_group": "P-62m", "property": "Bader charges", "method": {"name": "r²SCAN, with Bader's analysis of the density", "program": "our DFT code", "known_error": "In our tests on over 100 crystals, our DFT code's and VASP's mean charges of an element differed by 0.01 e in the median, and by about 0.3 e at most, in perchlorates, where our DFT code's match a calculation with all the electrons."}, "notes": ["A Bader charge is not an oxidation state: in a salt it's usually smaller, and in an alloy it also counts how the atoms share the space.", "Our own script averages the atoms' charges, and gives any maximum of the density on a bond between two like atoms of a non-metal or metalloid to those atoms.", "Electrons between the atoms, as in an electride, count as an atom's unless the density has a maximum there.", "The values leave out spin–orbit coupling."], "values": {"mean_charges_e": {"Hf": 1.68, "Ru": -0.92, "Ge": -0.27, "Si": -1.0}, "mean_basin_volumes_Å3": {"Hf": 13.0, "Ru": 18.4, "Ge": 14.0, "Si": 16.9}}, "structure": {"cell": {"a": 6.614, "c": 3.754}, "sites": [["Hf", "3f", 0.4206, 0, 0], ["Ru", "3g", 0.7494, 0, 0.5], ["Ge", "1a", 0, 0, 0], ["Si", "2d", "1/3", "2/3", 0.5]], "relaxed_in": "r²SCAN", "starting_structure": "a calculated one from the Open Quantum Materials Database"}, "ground_state": {"method": "r²SCAN", "program": "our DFT code", "energy_above_hull_meV_per_atom": 58, "magnetic_order": "none"}, "run_times": {"this_property": ["Our DFT code, r²SCAN single point with Bader charges (9 atoms, 832 k-points): 37 s on 4 vCPUs (AMD EPYC)."]}}